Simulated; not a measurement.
{"formula": "Y3PdCu3", "space_group": "Imm2", "property": "relaxed structure and formation energy", "method": {"name": "r²SCAN", "program": "dft", "known_error": "On alloys and other crystals with few anions or none in our tests, it missed measured formation enthalpies by 0.05 eV per atom and volumes by 1.5% on average. Its competing phases and elements may have used any of our builds. Put on one zero, their energies agreed within 0.13 meV per atom in nine of ten, but about one magnetic run in fifty ended in another state."}, "notes": ["A learned potential took the relaxation's first steps, and DFT finished it. No distortion of lower symmetry was looked for, except any that an order of spins or orbitals brings, so the crystal may be unstable against one.", "The hull is built from a list of measured and predicted phases of these elements, in the same method. Most of those were relaxed by a learned potential and then loosely by DFT, which in a few left the potential's cell as it was.", "In our tests the cohesive energies of 22 transition metals missed by 0.4 eV per atom on average, and a compound carries its elements' errors in proportion.", "The states at the Fermi level are averaged over about 0.1 eV.", "A label such as Y1 counts that element's sites, in the structure's order.", "The formation energy is relative to hcp Y (ferromagnetic in r²SCAN, unlike the real metal; the moments lower that metal by about 40 meV per Y atom), fcc Pd (ferromagnetic in r²SCAN, unlike the real metal; the moments lower that metal by about 10 meV per Pd atom) and fcc Cu.", "Our list of phases has no other structure of this formula, so none was compared."], "values": {"formation_energy_eV_per_atom": -0.385, "energy_above_hull_meV_per_atom": 58, "cohesive_energy_eV_per_atom": 4.41, "band_gap_eV": 0.0, "states_at_fermi_level_per_eV_per_atom": 0.71, "unenhanced_sommerfeld_coefficient_mJ_per_K2_per_mol_of_atoms": 1.67, "density_g_per_cm3": 6.45, "volume_Å3_per_atom": 20.74, "magnetic_order": "none", "dimensions_of_bonding": 3, "is_polar": true, "nearest_neighbours_Å": {"Pd–Cu": 2.47, "Cu–Cu": 2.48, "Y–Cu": 2.81, "Y–Pd": 2.85}, "neighbours": {"Y1": "2 Pd at 2.85 Å and 5 Cu (4 at 2.90 and 1 at 3.25 Å)", "Y2": "7 Cu (2 at 2.81, 4 at 2.94 and 1 at 3.10 Å)", "Y3": "4 Pd at 3.07 Å and 8 Cu (4 at 3.10, 2 at 3.17 and 2 at 3.26 Å)", "Pd": "3 Cu (1 at 2.47 and 2 at 2.59 Å) and 6 Y (2 at 2.85 and 4 at 3.07 Å)", "Cu1": "2 Pd at 2.59 Å (110° apart) and 7 Y (4 at 2.90, 1 at 3.10 and 2 at 3.26 Å)", "Cu2": "2 Cu at 2.48 Å (118° apart) and 7 Y (4 at 2.94, 2 at 3.17 and 1 at 3.25 Å)", "Cu3": "1 Pd at 2.47 Å, 2 Cu at 2.48 Å and 6 Y (2 at 2.81 and 4 at 3.10 Å)"}, "shortest_distances_of_other_pairs_Å": {"Y–Y": 3.73, "Pd–Pd": 3.74}, "lowest_mixture_of_other_formulas": [{"formula": "Y2PdCu", "space_group": "P2_1/m", "share_of_atoms": 0.571, "formation_energy_eV_per_atom": -0.591, "structure_is_from": "OQMD"}, {"formula": "YCu2", "space_group": "Imma", "share_of_atoms": 0.429, "formation_energy_eV_per_atom": -0.244, "structure_is_from": "the Materials Project"}], "energy_above_that_mixture_meV_per_atom": 58}, "structure": {"cell": {"a": 3.735, "b": 4.241, "c": 18.327}, "sites": [["Y", "2a", 0, 0, 0], ["Y", "2a", 0, 0, 0.3675], ["Y", "2b", 0, 0.5, 0.1825], ["Pd", "2b", 0, 0.5, 0.6176], ["Cu", "2a", 0, 0, 0.5367], ["Cu", "2a", 0, 0, 0.8224], ["Cu", "2b", 0, 0.5, 0.7526]], "relaxed_in": "r²SCAN", "before_relaxation": {"source": "a calculated one from the Alexandria database", "space_group": "Imm2", "cell": {"a": 3.753, "b": 4.26, "c": 18.493}, "sites": [["Y", "2a", 0, 0, 0], ["Y", "2a", 0, 0, 0.3697], ["Y", "2b", 0, 0.5, 0.1831], ["Pd", "2b", 0, 0.5, 0.6186], ["Cu", "2a", 0, 0, 0.5368], ["Cu", "2a", 0, 0, 0.8243], ["Cu", "2b", 0, 0.5, 0.7538]]}}, "notes_on_the_results": {"notes": ["No lower state came from starting with parallel or opposed spins."]}, "run_times": {"relaxation_and_ground_state": ["The learned potential PET-MAD, first guess at the structure, which DFT may not use (7 atoms): 14 s on 4 vCPUs (AMD EPYC).", "r²SCAN single point, 10 runs (7 atoms): from 19 s (240 k-points, light settings) to 64 s (240 k-points, spin-polarised, light settings) on 4 vCPUs (Intel Xeon), summing to 6.2 min.", "r²SCAN single point, 4 runs (14 atoms, spin-polarised, light settings): from 39 s (128 k-points) to 82 s (162 k-points) on 16 vCPUs (Intel Xeon), summing to 4.2 min.", "r²SCAN relaxation (7 atoms, 240 k-points, 5 steps): 32 s on 4 vCPUs (Intel Xeon).", "r²SCAN single point with band energies (7 atoms, 392 k-points, bands at 287 k-points): 27 s on 16 vCPUs (Intel Xeon).", "Together these used 1.7 vCPU-hours."]}}